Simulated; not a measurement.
{"formula": "Sr3GeO", "space_group": "Pnma", "property": "point defect", "of": {"defect": "F on O's site"}, "method": {"name": "HSE06 supercell at one k-point, with the atoms held where r²SCAN+rVV10 left them after a search in PBEsol, and corrected for its size", "program": "VASP 6.6.1, with our DFT code for the band gap and the permittivities, and pydefect 0.10.1 for the correction", "known_error": "Twenty donors' levels were 0.13 eV from measured ones on average, but the eight deeper than 0.1 eV were 0.3 off and the worst 1.2."}, "notes": ["Charges from +1 to −1 were calculated, in a supercell of 60 atoms whose images lie 10.1 Å apart. There, at one mean-value k-point, away from Γ, VASP relaxed seven defect structures with PBEsol, and then, with r²SCAN+rVV10, the best at each charge that the defect held. A relaxation stops, often at its first step in the second functional, once it is predicted to gain under 4 meV more in the first or 8 meV in the second, and that gain is counted. One that runs out of steps may have up to 50 meV left. The size correction (after Kumagai and Oba) uses a static permittivity of 25 to 28 by axis.", "Only the nearest neighbours are listed, so longer bonds may be left out.", "A shallow level's depth isn't the hybrid's own, since the model takes its mass and permittivity from the study in r²SCAN."], "caution": "Some of these results are doubtful; see the notes after them.", "values": {"host_band_gap_eV": 0.73, "stable_charges": [1, 0], "transition_levels": [{"charges": "+1/0", "above_valence_band_eV": 0.73, "below_conduction_band_eV": 0.0, "kind": "shallow donor"}]}, "structure": {"cell": {"a": 7.109, "b": 10.06, "c": 7.109}, "sites": [["Sr", "4c", 0.0073, 0.25, 0.0575], ["Sr", "8d", 0.2234, 0.0298, 0.7231], ["Ge", "4c", 0.4804, 0.25, -0.0045], ["O", "4a", 0, 0, 0]], "relaxed_in": "r²SCAN+rVV10", "starting_structure": "a measured one from the Crystallography Open Database"}, "ground_state": {"method": "r²SCAN+rVV10", "program": "our DFT code", "energy_above_hull_meV_per_atom": 0, "magnetic_order": "none"}, "notes_on_the_results": {"notes": ["VASP then ran HSE06 on two of the defect's structures and on the perfect cell, with the atoms held. Those are the states that were stable in r²SCAN or might become so, and the hybrid hasn't tested any other charge. The valence-band top is the perfect cell's highest level, moved by r²SCAN's step from its k-point to the true top, and the gap of 0.7 eV is HSE06's by our DFT code.", "As the Fermi level rises through the gap, the defect's charge goes from +1 to 0. (+1/0) is shallow: no deeper state of its electron was found, and a hydrogen-like model with a calculated band mass of 0.23 free-electron masses binds it by under 0.01 eV. No negative state was found to be stable in the gap.", "Counting from the valence-band top, the study from r²SCAN+rVV10's energies, in the same gap, has (+1/0) shallow, under 0.01 eV from the conduction-band bottom by a hydrogen-like model.", "At a charge of +1, it has 6 Sr at 2.64 Å, where O had 6 Sr at 2.55 Å.", "In HSE06 some of the charge is in a band at a charge of 0, so that state is left out.", "At a charge of −1 the extra electrons spread widely from each of the search's usual starting structures that settled in PBEsol, whose conduction band lies too low. So three distorted starting structures were relaxed again at a k-point where that band lies 0.41 eV higher. None gave a settled structure with those electrons localised in the gap. A DX centre isn't ruled out.", "These further numbers aren't settled. A state at a charge of 0 isn't counted, since some of the charge is in a band. If it is counted, then by HSE06's own states, at +1 and 0, (+1/0) lies 0.20 eV inside the conduction band. The energy of so spread an electron depends on the cell. At its one k-point, the perfect crystal's lowest empty level lies 0.37 eV above the conduction-band bottom, and the electron gains up to 0.09 eV by exchange with itself.", "The remaining notes are on the crystal's structure and ground state.", "At its size, the gap in r²SCAN+rVV10 is typically 20 to 40% too narrow, by our tests, and can be under half the real one."]}, "run_times": {"this_property": ["Our DFT code, r²SCAN single point, 2 runs (20 atoms): 15 s (24 k-points) and 24 s (72 k-points) on 4 vCPUs (AMD EPYC).", "Our DFT code, r²SCAN single point with band energies (20 atoms, 54 k-points, bands at 74 k-points): 22 s on 16 vCPUs (AMD EPYC).", "Our DFT code, r²SCAN single point with band energies, 2 runs (20 atoms): 18 s (32 k-points, bands at 4 k-points) and 21 s (54 k-points, bands at 5 k-points) on 4 vCPUs (AMD EPYC).", "Our DFT code, HSE06 single point (20 atoms, 32 k-points): 92 s on 32 vCPUs (AMD EPYC).", "Our DFT code, r²SCAN DFPT Γ-point phonons, permittivity and Born charges with their ground state (20 atoms, 72 k-points): 42 min on 16 vCPUs (AMD EPYC).", "Our DFT code, r²SCAN DFPT permittivity and Born charges with their ground state (20 atoms, 294 k-points, further k-points of its own for the field's response): 8.3 min on 16 vCPUs (AMD EPYC).", "pydefect, finite-size charge corrections, 7 runs: 2 to 3 s each on 4 vCPUs, summing to 15 s.", "Its runs, timed or not, include those on the perfect crystal, and the semilocal search for the defect's structures."]}}